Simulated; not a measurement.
{"formula": "Rb2S", "space_group": "Pnma", "property": "Bader charges", "method": {"name": "r²SCAN+rVV10, with Bader's analysis of the density", "program": "our DFT code", "known_error": "In our tests on over 100 crystals, our DFT code's and VASP's mean charges of an element differed by 0.01 e in the median, and by about 0.3 e at most, in perchlorates, where our DFT code's match a calculation with all the electrons."}, "notes": ["A Bader charge is not an oxidation state: in a salt it's usually smaller, and in an alloy it also counts how the atoms share the space.", "Our own script averages the atoms' charges, and gives any maximum of the density on a bond between two like atoms of a non-metal or metalloid to those atoms.", "The remaining notes are on the crystal's structure and ground state.", "The gap in r²SCAN+rVV10 is typically 20 to 30% too narrow, by our tests."], "values": {"mean_charges_e": {"Rb": 0.76, "S": -1.52}, "mean_basin_volumes_Å3": {"Rb": 29.4, "S": 43.3}}, "structure": {"cell": {"a": 8.141, "b": 5.066, "c": 9.916}, "sites": [["Rb", "4c", 0.0254, 0.25, 0.1759], ["Rb", "4c", 0.1501, 0.25, 0.5743], ["S", "4c", 0.2473, 0.25, 0.889]], "relaxed_in": "r²SCAN+rVV10", "starting_structure": "a calculated one from the Materials Project"}, "ground_state": {"method": "r²SCAN+rVV10", "program": "our DFT code", "energy_above_hull_meV_per_atom": 0, "magnetic_order": "none"}, "run_times": {"this_property": ["Our DFT code, r²SCAN+rVV10 single point with Bader charges (12 atoms, 108 k-points): 22 s on 4 vCPUs (AMD EPYC)."]}}